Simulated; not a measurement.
{"formula": "TbPtAl", "space_group": "Pnma", "property": "Bader charges", "method": {"name": "r²SCAN, with Bader's analysis of the density", "program": "our DFT code", "known_error": "In our tests on ten compounds of lanthanides with 4f in the core, our DFT code's charge on the lanthanide was 0.03 to 0.08 e higher than VASP's, and no other element's differed by more."}, "notes": ["A Bader charge is not an oxidation state: in a salt it's usually smaller, and in an alloy it also counts how the atoms share the space.", "Our own script averages the atoms' charges, and gives any maximum of the density on a bond between two like atoms of a non-metal or metalloid to those atoms.", "Electrons between the atoms, as in an electride, count as an atom's unless the density has a maximum there.", "The values leave out spin–orbit coupling.", "The remaining notes are on the crystal's structure and ground state.", "Tb is calculated as trivalent, with its 4f electrons held in the core, so their moment and levels are left out. Its PAW file is pslibrary's, regenerated with an added f projector that was set by agreement with VASP.", "The ground state's values with spin–orbit coupling are our DFT code's without it, plus the changes that VASP finds in r²SCAN, since our DFT code can't add it with our PAW files that hold 4f electrons in the core."], "caution": "The crystal's structure or ground state is in some doubt; see the notes after the results.", "structure": {"cell": {"a": 6.913, "b": 4.421, "c": 7.718}, "sites": [["Tb", "4c", 0.03, 0.25, 0.181], ["Pt", "4c", 0.274, 0.25, 0.8836], ["Al", "4c", 0.1435, 0.25, 0.5643]], "relaxed_in": "r²SCAN", "starting_structure": "a calculated one from the Materials Project"}, "values": {"mean_charges_e": {"Tb": 1.57, "Pt": -3.06, "Al": 1.49}, "mean_basin_volumes_Å3": {"Tb": 16.7, "Pt": 32.9, "Al": 9.4}}, "ground_state": {"method": "r²SCAN", "program": "our DFT code", "energy_above_hull_meV_per_atom": 0, "magnetic_order_without_4f_moments": "none"}, "notes_on_the_results": {"notes": ["The remaining notes are on the crystal's structure and ground state.", "Learned potentials relaxed some other structures of this formula and put them higher, and DFT didn't calculate them, so one may still be lower."]}, "run_times": {"this_property": ["Our DFT code, r²SCAN single point with Bader charges (12 atoms, 400 k-points): 17 s on 16 vCPUs (AMD EPYC)."]}}